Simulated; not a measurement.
{"formula": "Ba6Sc2Al4O15", "space_group": "P2/c", "property": "point defect", "of": {"defect": "K on Ba's site", "site": ["Ba", "4g", 0.0276, 0.2475, 0.5884]}, "method": {"name": "HSE06 supercell at one k-point, with the atoms held where r²SCAN left them after a search in PBEsol, and corrected for its size", "program": "VASP 6.6.1, with our DFT code for the band gap and the permittivities, and pydefect 0.10.1 for the correction"}, "notes": ["Only the nearest neighbours are listed, so longer bonds may be left out.", "The remaining notes are on the crystal's structure and ground state.", "The gap in r²SCAN is typically 20 to 30% too narrow, by our tests."], "caution": "Some of these results are doubtful; see the notes after them.", "values": {"host_band_gap_eV": 5.37, "stable_charges": null, "transition_levels": [{"charges": "0/-1", "above_valence_band_eV": null, "below_conduction_band_eV": null}]}, "structure": {"cell": {"a": 7.756, "b": 5.769, "c": 18.067, "beta": 92.02}, "sites": [["Ba", "2e", 0, 0.2347, 0.25], ["Ba", "2f", 0.5, 0.1926, 0.25], ["Ba", "4g", 0.0276, 0.2475, 0.5884], ["Ba", "4g", 0.4987, 0.2533, 0.5806], ["Sc", "4g", 0.2515, 0.2496, 0.4114], ["Al", "4g", 0.2226, 0.2581, 0.7715], ["Al", "4g", 0.2492, 0.2485, 0.0535], ["O", "2e", 0, 0.7205, 0.25], ["O", "4g", 0.0563, 0.2597, 0.1037], ["O", "4g", 0.2366, 0.0038, 0.4965], ["O", "4g", 0.238, 0.4933, 0.9923], ["O", "4g", 0.2444, 0.023, 0.8347], ["O", "4g", 0.2658, 0.4843, 0.3213], ["O", "4g", 0.3174, 0.1839, 0.6902], ["O", "4g", 0.4674, 0.251, 0.0889]], "relaxed_in": "r²SCAN", "starting_structure": "a guess, made by putting other elements into another crystal's structure, and relaxing or resizing it with learned potentials"}, "ground_state": {"method": "r²SCAN", "program": "our DFT code", "energy_above_hull_meV_per_atom": 0, "magnetic_order": "none"}, "notes_on_the_results": {"notes": ["Charges from +1 to −1 were calculated, in a supercell of 108 atoms whose images lie 9.7 Å apart. There, at one mean-value k-point, away from Γ, VASP relaxed twelve defect structures with PBEsol, and then, with r²SCAN, the best at each charge that the defect held. A relaxation stops, often at its first step in the second functional, once it is predicted to gain under 4 meV more in the first or 8 meV in the second, and that gain is counted. One that runs out of steps may have up to 50 meV left. The size correction (after Kumagai and Oba) uses a static permittivity of 15 to 23 by axis. Of three sites it is on the one that is lowest at a charge of −1, by 0.06 and 0.07 eV in PBEsol. Its other charges were started only there, and on another site its levels may differ. Of the four sites that Ba has, only three were calculated.", "VASP then ran HSE06 on two of the defect's structures and on the perfect cell, with the atoms held. Those are the states that were stable in r²SCAN or might become so, and the hybrid hasn't tested any other charge. The valence-band top is the perfect cell's highest level, moved by r²SCAN's step from its k-point to the true top, and the gap of 5.4 eV is HSE06's by our DFT code.", "The study in r²SCAN has these doubts. A hole traps itself beside it by 0.97 eV, and in the perfect crystal by 0.86 eV, so the defect hardly binds it, and the energy and levels at a charge of 0 aren't counted. The hybrid ran only on its structures, so a level beside a charge of 0 isn't settled here either.", "As the Fermi level rises through the gap, the defect's charge seems to go from 0 to −1. (0/−1) isn't settled: at a charge of 0, the study in r²SCAN, with self-interaction taken out, traps its hole, and the hybrid binds it less than that study does, and by under 0.6 eV if at all, on a structure from that study. It isn't known whether the defect can turn positive.", "Counting from the valence-band top, the study from r²SCAN's energies, in the same gap, has (0/−1) at 0.97 eV. That study's energy at a charge of 0 isn't plain r²SCAN's, whose self-interaction tends to spread a carrier. The trapped hole's energy is taken from its orbital, as calculated in the same structure without that carrier. Not all of that study's levels are settled.", "At a charge of −1, it has 10 O at 2.81 to 3.24 Å and 3 Al at 3.21 to 3.40 Å, where Ba had 10 O at 2.75 to 3.24 Å and 3 Al at 3.24 to 3.41 Å.", "With self-interaction taken out, the study in r²SCAN traps a hole 0.97 eV from the valence-band top, at a charge of 0. Methods can differ by half an eV or more on such a carrier, even on one structure.", "These further numbers aren't settled. A state at a charge of 0 isn't counted, since a carrier is bound less than in r²SCAN with its self-interaction taken out. If it is counted, then by HSE06's own states, at 0 and −1, (0/−1) lies 0.49 eV above the valence-band top.", "No starting structure put a second hole into the first one's distortion, so a state with two may lie lower than any here, which would deepen its level or add one.", "HSE06 often makes so wide a gap too narrow, by a few tenths of an eV or, in the widest, by over 2 eV, so levels may lie further from one edge or both than is given, and one just inside the true gap may be missed."], "on_the_method": {"known_error": "Only two deep acceptors' levels were checked, which were 0.06 and 0.13 eV deeper than measured."}}, "run_times": {"this_property": ["Our DFT code, r²SCAN single point (54 atoms, 12 k-points): 7 s on 16 vCPUs (AMD EPYC).", "Our DFT code, HSE06 single point with band energies (54 atoms, 8 k-points, bands at 1 k-point): 4.2 min on 32 vCPUs (Intel Xeon).", "Our DFT code, r²SCAN single point with band energies (54 atoms, 30 k-points, bands at 4 k-points): 17 s on 16 vCPUs (Intel Xeon).", "Our DFT code, r²SCAN DFPT Γ-point phonons, permittivity and Born charges with their ground state (54 atoms, 12 k-points, further k-points of its own for the field's response): 2.6 min on 16 vCPUs (AMD EPYC).", "pydefect, finite-size charge corrections, 22 runs: 2 to 6 s each on 4 vCPUs (AMD EPYC), summing to 72 s.", "Its runs, timed or not, include those on the perfect crystal, and the semilocal search for the defect's structures."]}}